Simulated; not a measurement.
{"material": "amorphous SiO₂/largely crystalline HfO₂ with an oxide layer of 50% In and 50% Sc", "family": "dipole layers between amorphous silica and largely crystalline hafnia", "design": {"dopant": "In", "codopant": "Sc", "share": 50}, "added_cations_1e14_per_cm2": {"In": 3.63, "Sc": 3.63}, "method": "Learned potentials made this structure. NEP89 quenched the two films, and PET-MAD relaxed them, and then, with every mass set to 25 u, melted the middle of the stack at 5000 K, held it at 3200 K for 4.5 ps, cooled it to 1400 K in 9 ps and then to 100 K, and relaxed it. r²SCAN at 500 eV (PAW, Γ point, dipole correction) then relaxed it for up to 12 steps, towards 0.12 eV/Å. Atoms tagged 0 stayed where the potentials put them, and those tagged 2 moved as one body. The undoped stacks' and crystalline oxides' values were calculated beforehand in the DFT code, with the same PAW files. A threshold shift is the vacuum step of a blank, which is the same stack with a layer of HfO₂, less this stack's.", "check_against_measurements": "This method missed its check: for six elements, differences between mean shifts were 0.32 V off, where 0.25 was allowed and predicting no change gives 0.44. That supports a large change's direction, and not its size. The other quantities are unchecked. No measured shift was compared for In. Measured with Sc alone, in other stacks: −0.05 V for a whole film of its oxide, with fixed charge taken out (Adachi et al., ECS Transactions 11(4), 157, 2007).", "limits": "There is no silicon channel, gate metal or fixed charge, and the layer was put at the interface by hand. The potentials have no explicit long-range electrostatics. PET-MAD's energies favour large dipoles more than r²SCAN's do, so it probably exaggerates differences between layers. The slab's free faces can set its gap. The melt's height is fixed by an assumed volume for each oxide, which the added thickness mostly repeats.", "note": "This is one small glass. Its step scatters from glass to glass by 0.6 to 1.2 V, depending on the layer, so only the mean of many is a prediction. A state's shares are as the DFT code divides it among the atoms, and another division would give other shares.", "zero_of_the_shifts": "The blank only adds HfO₂ to HfO₂, which should shift nothing, yet its vacuum step lies 0.26 ± 0.05 V from that of the stack with no layer, for an unknown cause. So the zero of these shifts is unsure by about that much, and those from the blank were mostly more negative than the measured ones. This layer's mean shift is negative from the blank and positive from the stack with no layer, so the calculation doesn't show which way it moves a threshold.", "threshold_shift_of_all_cells_V": {"mean": -0.08, "standard_error": 0.066, "cells": 127, "mean_from_the_stack_with_no_layer": 0.192}, "r2SCAN": {"vacuum_step_hafnia_less_silica_eV": -1.693, "slab_gap_eV": 3.875, "highest_filled_state_shares": {"O": 0.93, "Si": 0.01, "Hf": 0.03, "Sc": 0.03, "In": 0.0}, "lowest_empty_state_shares": {"O": 0.54, "Si": 0.01, "Hf": 0.13, "Sc": 0.05, "In": 0.27}, "threshold_shift_V": 0.085, "largest_force_left_eV_per_angstrom": 0.12, "dopants": {"In": {"effective_coordination_number": 4.7, "oxygen_bond_angstrom": 2.117, "share_of_its_oxygens_on_Si": 0.44, "share_of_its_oxygens_on_Hf": 0.5}, "Sc": {"effective_coordination_number": 4.89, "oxygen_bond_angstrom": 2.074, "share_of_its_oxygens_on_Si": 0.33, "share_of_its_oxygens_on_Hf": 0.56}}, "Si_O_Si_bridges": 43, "oxygens_on_one_Si": 10, "O_O_bonds": 0}, "structure_from_the_learned_potentials": {"cell_angstrom": [10.5, 10.5, 29.0], "elements": "O O O Si O Si O Si O O O Si Si O Si O Si O O Si O O O Si Si O O O Si Si O Si O Si O Si O Si O Si O O Si O Si O O O O Si O O O O O O O O O O Si O Si O Si O O O O O Si O Hf Hf O Hf O O O O O O Hf O Hf Hf O Hf O Hf O O O O O Hf Hf Hf O O Hf O Hf O O O O Hf Hf O O O Hf O O O Hf O O Hf O O O Hf O O O O O O Hf O Hf O O O Hf O O Hf O O Hf O O O Sc Sc O In In O O O O O Sc Sc O In O O O In", "tags": "11101001101000111110100100000011100101010110010010110101001111001000111022211212212212111122111211121212112121212212112221222121211121221212122111111111111111111111", "positions_angstrom": [[2.431, 5.852, 10.001], [3.982, 9.856, 12.42], [2.454, 10.344, 10.141], [3.048, 6.274, 8.588], [5.807, 5.949, 10.087], [3.704, 4.766, 6.122], [3.866, 1.414, 7.633], [3.686, 0.318, 11.112], [7.792, 7.407, 14.938], [5.513, 8.206, 5.508], [6.746, 4.873, 12.302], [8.765, 9.824, 6.44], [5.03, 0.634, 8.45], [2.208, 0.648, 5.684], [0.176, 0.629, 11.636], [5.9, 8.143, 12.708], [5.65, 7.236, 9.134], [7.078, 10.216, 11.555], [8.402, 1.524, 9.997], [8.962, 6.721, 6.632], [3.633, 1.82, 11.708], [8.94, 5.704, 7.911], [10.147, 10.12, 5.596], [2.38, 5.723, 11.608], [7.987, 1.631, 8.427], [7.657, 6.452, 5.661], [0.04, 3.918, 9.068], [5.44, 9.821, 7.558], [5.764, 9.775, 5.951], [8.961, 4.293, 8.708], [1.159, 10.468, 12.711], [6.9, 8.644, 11.432], [1.024, 1.586, 8.648], [3.611, 1.467, 6.032], [2.461, 5.691, 5.519], [4.937, 9.144, 13.65], [8.666, 0.412, 7.63], [7.898, 1.1, 11.491], [1.766, 6.825, 7.766], [1.156, 0.049, 9.141], [6.324, 6.992, 7.705], [7.902, 4.369, 9.959], [3.74, 3.278, 10.992], [6.371, 1.542, 8.5], [6.106, 6.777, 6.1], [9.241, 0.804, 12.358], [8.414, 3.063, 7.778], [5.112, 5.533, 5.696], [0.004, 10.216, 10.252], [1.471, 6.856, 6.157], [6.286, 8.448, 9.957], [9.282, 5.285, 13.956], [4.819, 0.511, 5.356], [3.382, 4.489, 12.011], [8.879, 8.308, 7.036], [5.259, 3.512, 10.451], [3.632, 4.993, 7.743], [3.628, 3.132, 5.71], [0.874, 5.274, 12.131], [0.622, 2.141, 11.152], [0.281, 5.851, 13.53], [2.816, 7.113, 12.237], [1.202, 9.896, 6.102], [1.726, 8.403, 5.623], [6.461, 4.597, 10.704], [1.096, 9.805, 7.707], [4.09, 7.516, 8.786], [7.354, 10.024, 5.624], [7.012, 2.23, 12.167], [2.589, 3.264, 9.836], [1.037, 2.802, 9.716], [10.402, 6.494, 5.89], [4.074, 9.486, 23.21], [9.33, 9.481, 23.222], [5.22, 0.732, 23.644], [2.817, 9.533, 19.528], [1.58, 4.292, 19.98], [0.294, 2.48, 21.826], [6.663, 9.333, 17.49], [5.546, 5.984, 21.825], [5.216, 4.235, 23.639], [4.254, 4.743, 18.902], [4.07, 5.982, 23.21], [8.076, 2.481, 21.639], [7.556, 2.515, 19.143], [1.411, 0.732, 22.108], [1.703, 9.309, 17.86], [2.012, 2.844, 16.302], [1.422, 0.636, 20.048], [7.766, 5.95, 19.512], [0.297, 9.482, 21.827], [8.072, 5.984, 21.639], [0.254, 3.64, 16.05], [7.995, 3.911, 17.458], [6.851, 4.232, 20.045], [1.406, 7.731, 22.104], [5.317, 4.52, 16.933], [4.195, 2.486, 19.446], [6.965, 7.804, 19.871], [2.78, 0.737, 23.583], [0.906, 10.359, 16.352], [10.473, 7.727, 23.637], [2.805, 5.96, 19.443], [5.216, 7.733, 23.641], [9.475, 10.062, 15.699], [0.49, 1.504, 17.5], [8.034, 0.733, 23.601], [7.728, 9.698, 19.171], [4.071, 2.482, 23.212], [2.628, 2.594, 18.259], [2.819, 5.979, 21.621], [1.338, 8.571, 15.344], [1.408, 4.23, 22.105], [2.825, 9.493, 21.622], [4.105, 0.53, 19.402], [5.551, 9.485, 21.831], [0.852, 2.409, 19.374], [6.766, 6.101, 17.716], [2.777, 4.234, 23.578], [9.328, 2.478, 23.222], [0.291, 5.98, 21.822], [7.941, 1.953, 15.228], [8.031, 7.733, 23.595], [6.662, 4.233, 22.121], [10.473, 4.229, 23.64], [1.916, 6.448, 17.64], [2.824, 2.48, 21.621], [1.516, 5.762, 14.641], [2.777, 7.734, 23.573], [6.851, 0.819, 20.046], [0.186, 7.577, 18.362], [6.569, 4.667, 15.241], [9.326, 5.979, 23.221], [8.043, 0.983, 17.769], [8.03, 4.232, 23.595], [8.08, 9.49, 21.64], [2.602, 6.952, 15.753], [10.478, 0.73, 23.642], [9.491, 2.821, 19.205], [6.666, 0.734, 22.125], [4.426, 6.434, 16.508], [5.55, 2.483, 21.831], [6.661, 7.734, 22.122], [2.094, 1.1, 15.429], [9.628, 6.132, 19.156], [1.526, 7.696, 20.0], [7.518, 6.546, 13.177], [9.25, 2.507, 16.726], [3.963, 7.826, 19.175], [1.928, 8.676, 13.113], [5.474, 7.731, 17.775], [8.135, 7.673, 11.734], [4.84, 0.278, 9.993], [0.037, 7.474, 13.348], [3.725, 3.842, 16.02], [5.884, 10.05, 14.586], [7.393, 0.115, 15.878], [9.624, 8.184, 15.013], [3.774, 8.328, 14.485], [8.321, 5.616, 16.134], [5.625, 2.708, 18.119], [9.857, 6.998, 16.594], [9.526, 9.127, 18.76], [7.212, 3.302, 13.816]]}, "structure_after_r2SCAN": {"cell_angstrom": [10.5, 10.5, 29.0], "elements": "O O O Si O Si O Si O O O Si Si O Si O Si O O Si O O O Si Si O O O Si Si O Si O Si O Si O Si O Si O O Si O Si O O O O Si O O O O O O O O O O Si O Si O Si O O O O O Si O Hf Hf O Hf O O O O O O Hf O Hf Hf O Hf O Hf O O O O O Hf Hf Hf O O Hf O Hf O O O O Hf Hf O O O Hf O O O Hf O O Hf O O O Hf O O O O O O Hf O Hf O O O Hf O O Hf O O Hf O O O Sc Sc O In In O O O O O Sc Sc O In O O O In", "tags": "11101001101000111110100100000011100101010110010010110101001111001000111022211212212212111122111211121212112121212212112221222121211121221212122111111111111111111111", "positions_angstrom": [[2.444, 5.878, 10.009], [3.933, 9.951, 12.374], [2.424, 10.348, 10.149], [3.048, 6.274, 8.588], [5.788, 5.987, 10.058], [3.704, 4.766, 6.122], [3.866, 1.414, 7.633], [3.658, 0.393, 11.066], [7.845, 7.786, 14.797], [5.513, 8.206, 5.508], [6.732, 4.991, 12.219], [8.765, 9.824, 6.44], [5.03, 0.634, 8.45], [2.208, 0.648, 5.684], [0.14, 0.701, 11.622], [5.859, 8.289, 12.64], [5.649, 7.273, 9.116], [7.072, 10.3, 11.497], [8.426, 1.575, 9.988], [8.962, 6.721, 6.632], [3.612, 1.882, 11.666], [8.94, 5.704, 7.911], [10.147, 10.12, 5.596], [2.412, 5.758, 11.611], [7.987, 1.631, 8.427], [7.657, 6.452, 5.661], [0.04, 3.918, 9.068], [5.44, 9.821, 7.558], [5.764, 9.775, 5.951], [8.961, 4.293, 8.708], [1.093, 10.552, 12.735], [6.914, 8.725, 11.378], [1.039, 1.598, 8.644], [3.611, 1.467, 6.032], [2.461, 5.691, 5.519], [4.967, 9.345, 13.58], [8.666, 0.412, 7.63], [7.875, 1.193, 11.474], [1.766, 6.825, 7.766], [1.134, 0.062, 9.132], [6.324, 6.992, 7.705], [7.898, 4.386, 9.943], [3.743, 3.334, 10.954], [6.371, 1.542, 8.5], [6.106, 6.777, 6.1], [9.211, 0.881, 12.351], [8.414, 3.063, 7.778], [5.112, 5.533, 5.696], [-0.014, 10.262, 10.254], [1.471, 6.856, 6.157], [6.301, 8.495, 9.91], [9.264, 5.512, 13.876], [4.819, 0.511, 5.356], [3.396, 4.515, 12.01], [8.879, 8.308, 7.036], [5.253, 3.555, 10.4], [3.632, 4.993, 7.743], [3.628, 3.132, 5.71], [0.894, 5.338, 12.098], [0.624, 2.193, 11.141], [0.272, 6.033, 13.431], [2.902, 7.133, 12.245], [1.202, 9.896, 6.102], [1.726, 8.403, 5.623], [6.454, 4.643, 10.649], [1.096, 9.805, 7.707], [4.09, 7.516, 8.786], [7.354, 10.024, 5.624], [7.003, 2.334, 12.136], [2.59, 3.307, 9.806], [1.048, 2.826, 9.697], [10.402, 6.494, 5.89], [4.08, 9.998, 22.933], [9.337, 9.994, 22.945], [5.227, 1.246, 23.367], [2.816, 10.015, 19.24], [1.604, 4.768, 19.709], [0.3, 2.994, 21.548], [6.688, 9.756, 17.269], [5.552, 6.497, 21.548], [5.223, 4.748, 23.362], [4.297, 5.167, 18.717], [4.076, 6.495, 22.932], [8.083, 2.994, 21.362], [7.573, 2.993, 18.87], [1.418, 1.246, 21.83], [1.721, 9.754, 17.567], [2.082, 3.274, 15.987], [1.433, 1.131, 19.769], [7.798, 6.48, 19.277], [0.303, 9.995, 21.55], [8.078, 6.497, 21.361], [0.279, 4.028, 15.882], [7.934, 4.234, 17.105], [6.925, 4.733, 19.764], [1.413, 8.244, 21.826], [5.423, 4.931, 16.673], [4.201, 2.974, 19.193], [6.94, 8.3, 19.628], [2.787, 1.25, 23.306], [1.021, 10.748, 15.969], [10.48, 8.24, 23.36], [2.861, 6.425, 19.196], [5.222, 8.246, 23.363], [9.554, 10.423, 15.452], [0.596, 1.85, 17.186], [8.041, 1.246, 23.323], [7.745, 10.195, 18.934], [4.077, 2.995, 22.935], [2.663, 3.095, 17.955], [2.826, 6.492, 21.343], [1.401, 8.858, 15.102], [1.414, 4.744, 21.828], [2.832, 10.006, 21.345], [4.094, 1.009, 19.103], [5.558, 9.998, 21.553], [0.9, 2.883, 19.044], [6.844, 6.533, 17.472], [2.783, 4.747, 23.301], [9.335, 2.991, 22.945], [0.298, 6.492, 21.545], [7.986, 2.254, 15.047], [8.037, 8.246, 23.318], [6.668, 4.746, 21.844], [10.48, 4.742, 23.362], [1.926, 6.854, 17.441], [2.83, 2.993, 21.344], [1.509, 5.981, 14.542], [2.784, 8.248, 23.295], [6.839, 1.326, 19.785], [0.209, 8.045, 18.094], [6.616, 5.166, 14.942], [9.332, 6.492, 22.944], [8.092, 1.352, 17.56], [8.037, 4.745, 23.318], [8.087, 10.003, 21.362], [2.632, 7.215, 15.574], [10.484, 1.243, 23.365], [9.532, 3.25, 18.805], [6.672, 1.247, 21.847], [4.461, 6.782, 16.392], [5.557, 2.996, 21.554], [6.667, 8.247, 21.845], [2.236, 1.527, 15.13], [9.645, 6.569, 18.853], [1.53, 8.188, 19.734], [7.29, 6.71, 13.236], [9.319, 2.824, 16.513], [3.977, 8.303, 18.929], [1.986, 8.773, 12.924], [5.511, 8.154, 17.541], [8.093, 7.725, 11.757], [4.822, 0.289, 9.983], [0.101, 7.639, 13.127], [3.809, 4.287, 15.767], [5.93, 10.309, 14.416], [7.465, 0.415, 15.677], [9.665, 8.563, 14.679], [3.864, 8.53, 14.448], [8.46, 5.981, 15.977], [5.652, 3.147, 17.881], [9.938, 7.433, 16.319], [9.52, 9.534, 18.572], [7.324, 3.592, 13.678]]}, "run_times": ["melt and quench of 2 cells with the learned potential PET-MAD, 64 runs (164 atoms): 2,557 to 7,213 s each on 4 vCPUs (AMD EPYC, Intel Xeon).", "r²SCAN relaxation, 128 runs (164 atoms): 101 to 719 s each on 16 vCPUs (AMD EPYC, Intel Xeon).", "HSE06 single point, 4 runs (164 atoms): 594 to 761 s each on 16 vCPUs (AMD EPYC, Intel Xeon)."]}